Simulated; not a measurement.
{"formula": "Ge3As2P", "space_group": "C2/m", "property": "spin–orbit splittings at the band edges", "method": {"name": "r²SCAN with spin–orbit coupling", "program": "dft", "known_error": "In our tests on 11 semiconductors with no atom heavier than tellurium, r²SCAN's split-off energies were typically 5% under the measured ones (in Carrier and Wei, arXiv:cond-mat/0403409), while its gaps are usually too narrow, and its spin splittings have had only one test against measurement (Sakano et al., arXiv:1205.3005)."}, "notes": ["The bands, and so the gap, were made self-consistent with spin–orbit coupling, with no atom moved.", "The crystal has an inversion, which with time reversal keeps every level twofold, so no band's spins are split.", "Coordinates of k are in the reciprocal axes of the conventional cell."], "caution": "The crystal's structure or ground state is in some doubt; see the notes after the results.", "values": {"r²SCAN_gap_without_the_coupling_eV": 0.68, "r²SCAN_gap_with_the_coupling_eV": 0.68, "valence_top_at": "zone-boundary point k = (1, 0, −0.5)", "conduction_bottom_at": "near k = (0.99, 0.47, −0.5)", "valence_spin_splitting_meV": 0, "valence_spin_splitting_coefficient_α_eV_Å": 0, "conduction_spin_splitting_meV": 0, "conduction_spin_splitting_coefficient_α_eV_Å": 0}, "structure": {"cell": {"a": 15.843, "b": 3.729, "c": 9.525, "beta": 103.19}, "sites": [["Ge", "4i", 0.0681, 0, 0.0917], ["Ge", "4i", 0.2554, 0, 0.709], ["Ge", "4i", 0.3701, 0, 0.5745], ["As", "4i", 0.0331, 0, 0.3331], ["As", "4i", 0.3419, 0, 0.9566], ["P", "4i", 0.339, 0, 0.3226]], "relaxed_in": "r²SCAN+rVV10", "starting_structure": "a calculated one, made by putting other elements into a structure from the Materials Project or the Crystallography Open Database and relaxing it with the learned potential PET-OMat"}, "ground_state": {"method": "r²SCAN+rVV10", "program": "dft", "energy_above_hull_meV_per_atom": 1, "magnetic_order": "none"}, "notes_on_the_results": {"notes": ["Without the coupling, neither edge is a threefold level that lies clear of the other bands, so no split-off energy is given.", "The remaining notes are on the crystal's structure and ground state.", "At its size, the gap in r²SCAN+rVV10 is typically 20 to 40% too narrow, by our tests, and can be under half the real one."]}, "run_times": {"this_property": ["r²SCAN single point, 2 runs (12 atoms): 10 s (36 k-points) and 15 s (144 k-points) on 4 vCPUs (AMD EPYC).", "r²SCAN single point with band energies, 2 runs (12 atoms, 96 k-points): 8 s (bands at 39 k-points) and 20 s (bands at 139 k-points) on 16 vCPUs (AMD EPYC).", "r²SCAN single point with band energies (12 atoms, 96 k-points, bands at 20 k-points): 18 s on 4 vCPUs (AMD EPYC).", "r²SCAN+SOC single point with band energies (12 atoms, 60 k-points, with a search for the band edges over many further k-points): 17 s on 16 vCPUs (AMD EPYC).", "Together these used 15 vCPU-minutes."]}}